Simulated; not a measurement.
{"formula": "Ba3Lu2TcO9", "space_group": "P-3m1", "property": "relaxed structure and formation energy", "method": {"name": "r²SCAN", "program": "dft", "known_error": "On oxides and halides in our tests, it missed measured formation enthalpies by 0.07 eV per atom and volumes by 1% on average. Its competing phases and elements may have used any of our builds. Put on one zero, their energies agreed within 0.13 meV per atom in nine of ten, but about one magnetic run in fifty ended in another state."}, "notes": ["A learned potential took the relaxation's first steps, and DFT finished it. No distortion of lower symmetry was looked for, except any that an order of spins or orbitals brings, so the crystal may be unstable against one.", "The hull is built from a list of measured and predicted phases of these elements, in the same method. Most of those were relaxed by a learned potential and then loosely by DFT, which in a few left the potential's cell as it was.", "In our tests the cohesive energies of 22 transition metals missed by 0.4 eV per atom on average, and a compound carries its elements' errors in proportion.", "The density takes Tc's mass number as 98.", "A label such as Ba1 counts that element's sites, in the structure's order.", "The formation energy is relative to bcc Ba, hcp Lu (ferromagnetic in r²SCAN, unlike the real metal; the moments lower that metal by about 25 meV per Lu atom), hcp Tc and O₂ molecules.", "Our list of phases has no other structure of this formula, so none was compared.", "Technetium has no stable isotope, so this crystal is radioactive.", "Without a U, r²SCAN can turn an insulating oxide or halide with moments into a metal.", "r²SCAN can give a metal moments that are too large, or that the real one lacks, and can choose the wrong order."], "caution": "Some of these results are doubtful; see the notes after them.", "values": {"formation_energy_eV_per_atom": -3.017, "energy_above_hull_meV_per_atom": 0, "cohesive_energy_eV_per_atom": 6.12, "band_gap_eV": 0.0, "states_at_fermi_level_per_eV_per_atom": 0.14, "unenhanced_sommerfeld_coefficient_mJ_per_K2_per_mol_of_atoms": 0.32, "density_g_per_cm3": 7.5, "volume_Å3_per_atom": 14.82, "magnetic_order": "ferromagnetic", "kind_of_order_is_decided_in_this_method": false, "net_moment_μB_per_formula_unit": 1.0, "dimensions_of_bonding": 3, "is_polar": false, "nearest_neighbours_Å": {"Tc–O": 1.92, "Lu–O": 2.11, "Ba–O": 2.89}, "neighbours": {"Ba1": "12 O (6 at 2.97 and 6 at 3.00 Å) [BaO₁₂ cuboctahedron]", "Ba2": "12 O (3 at 2.89, 6 at 2.98 and 3 at 3.01 Å) [BaO₁₂ cuboctahedron]", "Lu": "6 O (3 at 2.11 and 3 at 2.27 Å) [LuO₆ octahedron]", "Tc": "6 O at 1.92 Å [TcO₆ octahedron]", "O1": "2 Lu at 2.11 Å (180° apart) and 4 Ba (2 at 2.89 and 2 at 2.97 Å)", "O2": "1 Tc at 1.92 Å, 1 Lu at 2.27 Å and 4 Ba (2 at 2.98, 1 at 3.00 and 1 at 3.01 Å)"}, "shortest_distances_of_other_pairs_Å": {"Ba–Lu": 3.55, "Ba–Tc": 3.63}, "lowest_mixture_of_other_formulas": [{"formula": "Ba11Tc4O24", "space_group": "I4_1/a", "share_of_atoms": 0.433, "formation_energy_eV_per_atom": -2.513, "structure_is_by_analogy": true}, {"formula": "BaLu2O4", "space_group": "Pnma", "share_of_atoms": 0.233, "formation_energy_eV_per_atom": -3.576, "structure_is_from": "the Materials Project"}, {"formula": "Ba2LuTcO6", "space_group": "Fm-3m", "share_of_atoms": 0.222, "formation_energy_eV_per_atom": -2.906, "structure_is_by_analogy": true}, {"formula": "Lu2O3", "space_group": "Ia-3", "share_of_atoms": 0.111, "formation_energy_eV_per_atom": -3.86, "structure_is_from": "the Materials Project"}], "energy_above_that_mixture_meV_per_atom": -19}, "structure": {"cell": {"a": 5.949, "c": 7.256}, "sites": [["Ba", "1a", 0, 0, 0], ["Ba", "2d", "1/3", "2/3", 0.3209], ["Lu", "2d", "1/3", "2/3", 0.8316], ["Tc", "1b", 0, 0, 0.5], ["O", "3e", 0.5, 0, 0], ["O", "6i", 0.1541, 0.8459, 0.6493]], "relaxed_in": "r²SCAN", "before_relaxation": {"source": "a guess, made by putting other elements into another crystal's structure, and relaxing or resizing it with learned potentials", "space_group": "P-3m1", "cell": {"a": 5.924, "c": 7.234}, "sites": [["Ba", "1a", 0, 0, 0], ["Ba", "2d", "1/3", "2/3", 0.3238], ["Lu", "2d", "1/3", "2/3", 0.8315], ["Tc", "1b", 0, 0, 0.5], ["O", "3e", 0.5, 0, 0], ["O", "6i", 0.1537, 0.8463, 0.6509]]}}, "notes_on_the_results": {"notes": ["The states at the Fermi level are averaged over about 0.1 eV. Its bands overlap so little that this average may be what gives it most of them, so they and the Sommerfeld coefficient are only rough.", "Through its 12 O, Ba1 shares faces with 6 Ba, 6 Lu and 2 Tc, and corners with 12 Ba. Through its 12 O, Ba2 shares faces with 6 Ba, 5 Lu and 3 Tc, and corners with 12 Ba. Through its 6 O, Lu shares faces with 8 Ba, and corners with 3 Lu (Lu–O–Lu 180°) and 3 Tc. Through its 6 O, Tc shares faces with 8 Ba, and corners with 6 Lu.", "The relaxed crystal is itself among the listed phases, one built by analogy with a form of Ba₃Lu₂MoO₉.", "The magnetic order is undecided, since the lowest states are too close to rank with confidence.", "The Tc ions lie on a symmetry axis and, by a rough count from the net moment, may have their d level partly filled. Uniform strains that split it led to no clearly lower state, but no run started from a Jahn–Teller distortion that alternates from ion to ion. So r²SCAN could have missed a gap that needs such a distortion, or an order of the orbitals or charges.", "Any gap is under 0.05 eV, as the valence and conduction bands touch or nearly do. They are at most 0.04 eV apart."]}, "run_times": {"relaxation_and_ground_state": ["The learned potential PET-MAD, first guess at the structure, which DFT may not use (15 atoms): 12 s on 4 vCPUs (AMD EPYC).", "r²SCAN single point, 7 runs (15 atoms): from 19 s (100 k-points, light settings) to 72 s (72 k-points, spin-polarised, light settings) on 4 vCPUs (Intel Xeon), summing to 5.1 min.", "r²SCAN single point, 7 runs (spin-polarised): from 9 s (30 atoms, 50 k-points, light settings) to 58 s (60 atoms, 36 k-points, light settings) on 16 vCPUs, summing to 3.3 min.", "r²SCAN relaxation (15 atoms, 240 k-points, spin-polarised, 5 steps): 23 s on 16 vCPUs (AMD EPYC).", "r²SCAN single point with band energies, 4 runs (15 atoms, 486 k-points, spin-polarised): from 14 s (bands at 5 k-points) to 97 s (bands at 397 k-points) on 16 vCPUs, summing to 3.9 min.", "Together these used 2.4 vCPU-hours."]}}